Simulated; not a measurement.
{"formula": "CaCuAs", "space_group": "P6_3/mmc", "property": "point defect", "of": {"defect": "As vacancy"}, "method": {"name": "HSE06 supercell at one k-point, with the atoms held where r²SCAN left them after a search in PBEsol, and corrected for its size", "program": "VASP 6.6.1, with our DFT code for the band gap and the permittivities, and pydefect 0.10.1 for the correction", "known_error": "Seven anion vacancies' levels were 0.5 eV from measured ones on average."}, "notes": ["Charges from +3 to +1 were calculated, in a supercell of 48 atoms whose images lie 10.7 Å apart. There, at one mean-value k-point, away from Γ, VASP relaxed six defect structures with PBEsol, and then, with r²SCAN, the best at each charge that the defect held. A relaxation stops, often at its first step in the second functional, once it is predicted to gain under 4 meV more in the first or 8 meV in the second, and that gain is counted. One that runs out of steps may have up to 50 meV left. The size correction (after Kumagai and Oba) uses a static permittivity of 20 to 22 by axis.", "VASP then ran HSE06 on one of the defect's structures and on the perfect cell, with the atoms held. Those are the states that were stable in r²SCAN or might become so, and the hybrid hasn't tested any other charge. The valence-band top is the perfect cell's highest level, moved by r²SCAN's step from its k-point to the true top, and the gap of 0.5 eV is HSE06's by our DFT code.", "A shallow level's depth isn't the hybrid's own, since the model takes its mass and permittivity from the study in r²SCAN."], "caution": "Some of these results are doubtful; see the notes after them.", "values": {"host_band_gap_eV": 0.52, "stable_charges": [1, 0], "further_charges_may_be_stable": true, "transition_levels": [{"charges": "+1/0", "above_valence_band_eV": 0.49, "below_conduction_band_eV": 0.02, "kind": "shallow donor"}]}, "structure": {"cell": {"a": 4.158, "c": 7.945}, "sites": [["Ca", "2a", 0, 0, 0], ["Cu", "2c", "1/3", "2/3", 0.25], ["As", "2d", "1/3", "2/3", 0.75]], "relaxed_in": "r²SCAN", "starting_structure": "a calculated one from the Materials Project"}, "ground_state": {"method": "r²SCAN", "program": "our DFT code", "energy_above_hull_meV_per_atom": 0, "magnetic_order": "none"}, "notes_on_the_results": {"notes": ["As the Fermi level rises through the gap, the defect's charge goes from +1 to 0. (+1/0) is shallow: no supercell had that charge, and a hydrogen-like model with a calculated band mass of 0.73 free-electron masses binds it by roughly 0.023 eV. No negative state was found to be stable in the gap.", "Counting from the valence-band top, the study from r²SCAN's energies, in the same gap, has (+1/0) shallow, about 0.023 eV from the conduction-band bottom by a hydrogen-like model.", "At a charge of +1, its 3 nearest Cu (at first 2.40 Å away) move by under 0.05 Å on average.", "No run was made at a charge of 0, so a deeper state there isn't ruled out. No run was made at a negative charge, since the search stops where PBEsol shows no level of the defect's own for more electrons, so such a state isn't ruled out.", "The remaining notes are on the crystal's structure and ground state.", "In r²SCAN, a gap as narrow as this crystal's is often half the real one, or less."]}, "run_times": {"this_property": ["Our DFT code, r²SCAN single point (6 atoms, 108 k-points): 4 s on 4 vCPUs (AMD EPYC).", "Our DFT code, HSE06 single point with band energies (6 atoms, 196 k-points, bands at 2 k-points): 40 s on 16 vCPUs (AMD EPYC).", "Our DFT code, r²SCAN single point with band energies (6 atoms, 196 k-points, bands at 4 k-points): 6 s on 4 vCPUs (AMD EPYC).", "Our DFT code, r²SCAN DFPT Γ-point phonons, permittivity and Born charges with their ground state (6 atoms, 256 k-points, further k-points of its own for the field's response): 41 s on 16 vCPUs (AMD EPYC).", "pydefect, finite-size charge corrections, 8 runs: 2 to 3 s each on 4 vCPUs (AMD EPYC), summing to 19 s.", "Its runs, timed or not, include those on the perfect crystal, and the semilocal search for the defect's structures."]}}